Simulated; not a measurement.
{"property": "core-level binding energies and their shifts (XPS)", "surface": "Ru(0001), with a full layer of H in fcc hollows", "species": "NH (imidogen), after a reaction on the surface. It has become NH2 (with H from the slab, bonded to the surface's Ru). Within the slab 3 Ru–H bonds opened.", "structure_from": "r²SCAN+rVV10 in our DFT code relaxed it, after a search with a learned potential. That search was for the whole adsorbate and met this product on the way, so other products may lie lower, and the barrier to it wasn't calculated. In that functional it lies at -4.25 eV from the clean slab and the free adsorbate.", "series": ["Core levels of the products of the adsorption of NHx on Ru(0001), with a full layer of H in fcc hollows, changing the number of H", "Core levels of the products of the adsorption of NH on Ru(0001), changing how the surface is ended"], "slab": "The slab was cut from the bulk crystal, with 4 atomic layers. The lowest 2 are held at the bulk's places. Here its cell has 64 Ru, 17 H and N in all, on 1.01 nm², which makes 0.99 of the added species per nm².", "definition": "A binding energy is the energy that takes one electron out of that atom's core shell, with the other electrons relaxed and the nuclei held, as in the main line of an X-ray photoelectron spectrum (XPS). It counts from the Fermi level. For a shift from a gas, the clean face's work function is added. A shift is this line less the other, so that a positive one is a higher binding energy. Its initial-state part is the change in the depth of the shell's Kohn–Sham level without a hole, and its final-state part is the rest, which is negative where the hole is better screened. Satellites, multiplets and vibrations are left out.", "method": "Plane-wave PAW DFT in VASP 6.6.1, in r²SCAN, RPBE and PBEsol, all on that one structure, with a cutoff of 450 eV, real-space projectors, Gaussian smearing of 0.15 eV, a shifted 3×3 mesh, and the Coulomb kernel cut off across the vacuum. The PAW files are Ru, H and N_GW. Each energy is the difference of two self-consistent total energies, with and without the hole (ΔSCF). The hole is spherical and has no spin, and the rest of the core is frozen. The runs have no spin. The electron goes to the Fermi level. Our own classical correction, for a charge and its mirror image with the calculated dipole, takes out the repulsion of the hole's periodic images. Charges are Bader's, from critic2, and count the hole's own. They're only a rough guide to a shift, since a hole makes its atom's basin swell, and the border between two atoms of one element moves easily. So a species' gain of Bader electrons overstates what the hole draws from the slab, most of all where its atom is bonded to the surface. A bond here is a distance within about 0.4 Å of the sum of two covalent radii.", "scale": "The calculation gives only differences, so each functional is made to match one measured line of each element, which no shift depends on: N 1s at 405.52 eV in NH3 gas (as given by Jana and Herbert, 2023); Ru 3d5/2 at 280 eV from the Fermi level in ruthenium (as given by the X-Ray Data Booklet).", "known_errors": "Our lab check was on faces of metals, clean and with atoms or small molecules. r²SCAN missed 19 measured shifts of the substrate's own top atoms by 0.07 eV on average, or 20% of their mean size (RPBE by 0.06 eV and PBEsol by 0.06 eV), and by 0.1 at most, and had the right sign in 15 of the 15 of 0.2 eV or more. It missed 34 binding energies by 0.20 eV on average, or 0.05% (RPBE by 0.26 eV and PBEsol by 0.27 eV), and by 0.7 at most. In a change of those from one species or surface to another it missed by 0.29 eV, or 23% of the changes' mean size. That met our own marks. On the molecules by which we chose the PAW files, r²SCAN's shifts differed on average from those of all-electron PySCF, whose whole core relaxes, by 0.04 eV for N (1%; 8 molecules; 0.02 eV in the final-state part alone) and 0.34 eV for Ru (5%; 3 molecules; 0.07 eV in the final-state part alone). In tests on Al, Cu or Ru, a line moved by 0.02 eV on average and 0.07 at most with the holes twice as far apart, at the same coverage (6 holes, in PBEsol); by 0.01 eV on average and 0.02 at most with a finer k-mesh (6 holes, in PBEsol); by 0.04 eV on average and 0.14 at most with a cutoff of 600 eV and exact projectors (6 holes, in r²SCAN). At the top of a tall species the holes' distance moved one by 0.11 eV. No thicker slab of a metal was tested. No shift of a surface species from a free molecule was checked against measurements, and such a one also has the error of the face's vacuum level. The lines are for this coverage, and include the field of the species in the other cells. In three PBEsol tests outside metals, a quarter of the coverage moved a line by 0.14 to 0.37 eV, or 14 to 27% of the species' change to the vacuum level. A line also depends on its structure: bonds 0.02 Å shorter moved one molecule's Hf 4f by 0.22 eV.", "substrate": {"about": "Its own lines are of a hole in a supercell of 96 atoms of the bulk crystal, at the slab's calculated lattice. The scales' crystals have lattices of their own, so even a pure metal's line can differ a little from the one that sets its scale.", "binding_energy_eV": {"Ru 3d5/2": {"r²SCAN": 279.99, "RPBE": 280.0, "PBEsol": 279.99}}, "clean_face's_work_function_eV": {"r²SCAN": 5.0, "RPBE": 4.84, "PBEsol": 5.03}, "work_function_with_the_species_in_r²SCAN_eV": 4.51}, "lines": [{"line": "N 1s", "atom": "N1", "which_is": "N in NH2, bonded to 2 H, and to 2 Ru of the surface", "atoms_like_it_with_itself": 1, "bond_lengths_ang": {"H": [1.01, 1.02], "surface Ru": [2.09, 2.09]}, "height_over_the_clean_face's_outermost_heavy_atom_ang": 1.7, "binding_energy_eV": {"r²SCAN": 398.1, "RPBE": 398.18, "PBEsol": 398.29}, "shifts": [{"from": "free NH3's N bonded to 3 H", "eV": {"r²SCAN": -2.41, "RPBE": -2.5, "PBEsol": -2.21}, "initial-state_part_in_r²SCAN_eV": 2.31, "final-state_part_in_r²SCAN_eV": -4.72}], "in_r²SCAN": {"bader_charge_without_and_with_the_hole_e": [-1.14, -1.2], "species'_gain_of_bader_electrons_with_the_hole": 0.64, "correction_for_the_hole's_images_already_included_eV": -0.01}}, {"line": "Ru 3d5/2", "atom": "Ru2", "which_is": "surface Ru bonded to 2 H and 9 Ru, and to N of the species", "atoms_like_it_with_itself": 2, "bond_lengths_ang": {"H": [1.85, 1.87], "Ru": "2.57 to 2.77", "species N": [2.09]}, "height_over_the_clean_face's_outermost_heavy_atom_ang": 0.1, "binding_energy_eV": {"r²SCAN": 280.04, "RPBE": 280.04, "PBEsol": 280.02}, "shifts": [{"from": "the substrate's own line", "eV": {"r²SCAN": 0.05, "RPBE": 0.05, "PBEsol": 0.03}, "initial-state_part_in_r²SCAN_eV": 0.05, "final-state_part_in_r²SCAN_eV": 0.0}], "in_r²SCAN": {"bader_charge_without_and_with_the_hole_e": [0.3, -0.02], "correction_for_the_hole's_images_already_included_eV": 0.0}}, {"line": "Ru 3d5/2", "atom": "Ru3", "which_is": "surface Ru bonded to 2 H and 9 Ru", "atoms_like_it_with_itself": 1, "bond_lengths_ang": {"H": [1.89, 1.9], "Ru": "2.53 to 2.70"}, "height_over_the_clean_face's_outermost_heavy_atom_ang": -0.1, "binding_energy_eV": {"r²SCAN": 279.71, "RPBE": 279.73, "PBEsol": 279.72}, "shifts": [{"from": "the substrate's own line", "eV": {"r²SCAN": -0.28, "RPBE": -0.27, "PBEsol": -0.27}, "initial-state_part_in_r²SCAN_eV": -0.22, "final-state_part_in_r²SCAN_eV": -0.06}], "in_r²SCAN": {"bader_charge_without_and_with_the_hole_e": [0.15, -0.16], "correction_for_the_hole's_images_already_included_eV": 0.0}}], "agreement_of_the_functionals": {"shifts_whose_sign_they_agree_on": 2, "shifts_whose_sign_they_disagree_on": 0, "other_shifts_within_0.1_eV_of_zero_in_one_or_more": 1, "their_mean_span": "0.11 eV, or 12% of the shifts' mean size"}, "clean_face's_top_atoms'_binding_energies_in_r²SCAN_eV": ["Ru bonded to 3 H and 9 Ru, 0.0 Å deep: 279.77", "Ru bonded to 12 Ru, 2.1 Å deep: 280.10"], "structure": {"about": "In Å, with z along the outward normal. The atoms with lines are numbered, and the rest of the species and the slab's nearest atoms follow.", "cell_ang": [[10.788, 0.0, 0.0], [-5.394, 9.343, 0.0], [0.0, 0.0, 19.0]], "atoms": ["N1 0.00 0.00 0.00", "Ru2 -0.90 0.97 -1.62", "Ru3 1.77 1.03 -1.78", "H -0.65 -0.38 0.68", "H 0.76 0.44 0.51", "H -0.96 2.55 -0.68", "H -2.36 0.23 -0.72", "H 1.73 2.57 -0.68", "H 3.10 0.22 -0.68", "Ru 0.39 -1.26 -1.62", "H -0.99 -2.15 -0.71", "Ru 3.08 1.79 -3.80", "Ru 0.37 1.79 -3.82", "Ru 1.73 -0.57 -3.82", "Ru -0.96 -0.55 -3.81", "Ru 4.45 1.01 -1.71", "Ru 3.10 3.36 -1.70", "Ru 0.39 3.34 -1.71", "Ru 3.09 -1.33 -1.71", "Ru -2.31 1.79 -3.81", "Ru -2.35 -1.36 -1.72", "Ru -3.66 1.01 -1.71", "Ru -2.31 3.35 -1.71", "H 1.73 -2.10 -0.68", "H 4.45 2.57 -0.67", "H -3.65 2.56 -0.67"]}, "run_times": ["the ground state of a slab in VASP, in PBEsol and then RPBE and then r²SCAN (82 atoms): 1,208 s on 16 vCPUs (Intel Xeon).", "a core hole of a slab in VASP, in PBEsol and then RPBE and then r²SCAN, 3 runs (82 atoms): 1,099 to 1,348 s each on 16 vCPUs (Intel Xeon)."]}